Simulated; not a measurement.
{"formula": "Cs", "space_group": "Fm-3m", "property": "relaxed structure and ground state", "method": {"name": "r²SCAN+D3", "program": "dft", "in_general": "The crystal is relaxed with density functional theory in a plane-wave PAW code, using r²SCAN+D3, with spin. That is r²SCAN, a meta-GGA functional, with the D3(BJ) correction for dispersion forces. DFT starts from a learned potential's guess (PET-MAD or PET-OMat) where that lies near the starting structure, and from the starting structure too where the guess goes far. A few collinear magnetic orders are tried wherever a moment survives, and the relaxation keeps the starting symmetry unless such an order lowers it. All this is at 0 K, for perfectly ordered crystals, without zero-point energy, spin–orbit coupling or a Hubbard U. D3 adds an attraction between pairs of atoms, whose strength goes by their elements and their numbers of neighbours. It is used with Becke–Johnson damping and without its three-body term. D4 has one, but its pair terms differ too, since they depend on charges and have other fitted numbers. In the binding between layers, chains or molecules, that difference outweighed the triples in about half of 38 crystals that we compared. For some elements the pairs' strength can change abruptly with the number of neighbours, which put steps of up to 75 meV per atom in the energies of their measured crystals as we scaled the cells. Such steps turned up with Cr, Mn, Fe, Co, Ni, Ge, Mo, Tc, Ru, Pd, In, Sn, W, Re, Tl and Pb, though seldom with some of them."}, "values": {"volume_Å3_per_atom": 121.12, "density_g_per_cm3": 1.82, "formation_energy_eV_per_atom": 0.003, "band_gap_eV": 0.0, "magnetic_order": "none"}, "structure": {"cell": {"a": 7.854}, "sites": [["Cs", "4a", 0, 0, 0]], "relaxed_in": "r²SCAN+D3", "starting_structure": "a calculated one from the Materials Project", "before_relaxation": {"space_group": "Fm-3m", "cell": {"a": 7.897}, "sites": [["Cs", "4a", 0, 0, 0]]}}, "notes_on_the_results": {"notes": ["Relaxed Cs: space group Fm-3m, 1 atom in the primitive cell, 121.12 Å³ per atom, 1.82 g/cm³", "Neighbours: Cs has 12 Cs at 5.55 Å [cuboctahedron].", "Formation energy: 0.003 eV per atom, from bcc Cs (space group Im-3m).", "Magnetism: no moments survive from a start with parallel spins.", "Band gap (r²SCAN+D3): none, so it is a metal. The density of states at the Fermi level, averaged over about 0.1 eV, is 1.19 per eV per atom."]}, "run_times": {"this_calculation": ["r²SCAN+D3 single point (1 atom, 5×5×5 k-mesh, spin-polarised): 3 s on 4 vCPUs (AMD EPYC).", "r²SCAN+D3 relaxation, 2 runs (1 atom): 8 s (9×9×9 k-mesh, 5 steps) and 8 s (12×12×12 k-mesh, 4 steps) on 4 vCPUs (AMD EPYC).", "r²SCAN+D3 single point with band energies (1 atom, 7×7×7 k-mesh, bands at 72 k-points): 2 s on 4 vCPUs (AMD EPYC).", "s-dftd3, D3 dispersion energies at several volumes (1 atom): 1 s on 4 vCPUs (AMD EPYC).", "Together these used 88 vCPU-seconds."]}}